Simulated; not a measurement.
{"formula": "C4H6NiO6", "space_group": "P2_1/c", "property": "lattice thermal conductivity", "of": {"temperature_K": 300}, "method": {"name": "the phonons' Boltzmann equation with three-phonon, four-phonon and isotope scattering but none by spins, and wave-like tunnelling between branches, on forces from r²SCAN+U+rVV10", "program": "The DFT code, phono3py 4.13 and FourPhonon 1.3, with our own scripts for the force constants", "known_error": "In our tests near 300 K, some in PBEsol, crystals that were too anharmonic for this method or had imaginary modes came out at 0.3 to 4 times the measured value."}, "notes": ["The forces are those of the antiferromagnetic state that was calculated, at 0 K. Heat that the spins carry is left out, and so is their scattering of phonons. That scattering would lower the lattice's part, above all where the spins are disordered. In our test at 300 K, MnF₂, MnO and MnTe, and NiO and Fe₂O₃ with a U, came out at 0.7 to 1.4 times their measured conductivities, but Cr₂O₃ at 3.4 times.", "An element's sites are numbered in the order in which the structure lists them.", "Wavevectors q are in the reciprocal axes of the conventional cell.", "The remaining notes are on the crystal's structure and ground state.", "In our tests on oxides of divalent Mn or Ni, the gap in r²SCAN with a U was mostly too narrow, by up to 1.8 eV.", "r²SCAN+U+rVV10 can choose the wrong magnetic order, or give one to a crystal that really has none."], "caution": "Some of these results are doubtful; see the notes after them.", "structure": {"cell": {"a": 4.978, "b": 6.894, "c": 8.951, "beta": 108.45}, "sites": [["Ni", "2a", 0, 0, 0], ["H", "4e", 0.2088, 0, 0.4163], ["H", "4e", 0.3472, 0.1851, 0.3234], ["H", "4e", 0.4695, 0.198, 0.0668], ["C", "4e", 0.0985, 0.7026, 0.2162], ["C", "4e", 0.1988, 0.1548, 0.3879], ["O", "4e", 0.1984, 0.617, 0.3473], ["O", "4e", 0.239, 0.6739, 0.6691], ["O", "4e", 0.265, 0.2332, 0.0289]], "relaxed_in": "r²SCAN+U+rVV10 (U = 2.4 eV on Ni)", "starting_structure": "a measured one from the Crystallography Open Database"}, "values": {"conductivity_W_per_m_K": null}, "ground_state": {"method": "r²SCAN+U+rVV10", "program": "dft", "energy_above_hull_meV_per_atom": 146, "magnetic_order": "antiferromagnetic"}, "notes_on_the_results": {"notes": ["The conductivity isn't settled, since the calculation gives its phonons a mean width of 24.9% of their frequencies, counting none as over 100%, which is too wide for the method, whose limit is 8%. That width may be the method's error, since the crystal has stiff bonds, with phonons up to 3248 cm⁻¹, and where such bonds swing, as in a molecular ion, this method can overstate four-phonon scattering. Without four-phonon scattering, whose calculated rates are unsure once they are so high, the mean width would be 2.0%. The fitted force constants give no imaginary phonon.", "Much of the heat would pass by tunnelling between modes, which this method overestimates in a crystal of weakly bound layers, chains or molecules. The solution itself came to 2.03 W/(m K), as a mean over directions. That and the figures below may be far off, and count as no values. In our tests, crystals that were too anharmonic mostly came out at 0.4 to 0.9 times their measured conductivities, but CuI at 4 times. The force constants were fitted to the forces in 70 randomly displaced supercells, with Born charges found by perturbation theory with PBEsol+U, on the crystal as relaxed in that, with a U of 6.2 eV on Ni.", "By direction, the solution came to 1.80 W/(m K) along a, 1.89 along b and 2.39 along c. The lowest isn't settled, since much of it is tunnelling between modes, which this method overestimates across weakly bound layers or chains.", "The heat capacity is 2.12 MJ/(m³ K). In displacements as large as classical thermal motion's, the cubic forces are 13% of the harmonic ones. The strongest bonds set that figure, which says little of a loosely held atom. Over all the modes, most of which carry little heat, the phonons' widths are on average 24.9% of their frequencies, and would be 2.0% without four-phonon scattering. Four-phonon collisions make 40% of the scattering of those that carry the heat.", "Half of the heat is carried by phonons below 44 cm⁻¹, and nine tenths below 138, in a spectrum that reaches 3248 and whose widest gap runs from 1659 to 3026. Half is carried by free paths of over 13 nm, in modes that hold 0.66% of the heat capacity. Half is carried by phonons that are faster than 3.4 km/s, and half by those that live longer than 3.1 ps. These medians follow whichever modes still carry the heat, so more scattering can raise them.", "By frequency, in steps of 50 cm⁻¹ from zero, the shares of the heat are 55, 33, 2, 3, 1, 0 and 1%, with 5% above 350. By branch, counted from the lowest at each wavevector, the first 6 carry 25, 38, 22, 3, 1 and 0%, and the other 96 together 10%.", "These are the 8 modes with the largest shares of the heat on this mesh of 175 wavevectors, each with its number of equivalent wavevectors, its frequency, speed and lifetime, and their joint share: branch 2 at q = (0, 1/5, 1/5), ×4, 34 cm⁻¹, 4.1 km/s, 12 ps, 10.3%; branch 2 at q = (0, 0, 1/5), ×2, 31 cm⁻¹, 4.0 km/s, 16 ps, 5.9%; branch 3 at q = (0, 1/5, 0), ×2, 40 cm⁻¹, 4.0 km/s, 7.5 ps, 3.9%; branch 3 at q = (1/7, 1/5, 0), ×4, 60 cm⁻¹, 4.7 km/s, 3.1 ps, 3.5%; branch 3 at q = (0, 0, 1/5), ×2, 40 cm⁻¹, 4.8 km/s, 6.2 ps, 3.3%; branch 3 at q = (0, 1/5, 1/5), ×4, 62 cm⁻¹, 4.3 km/s, 3.0 ps, 2.8%; branch 1 at q = (1/7, 0, −1/5), ×2, 33 cm⁻¹, 3.5 km/s, 5.7 ps, 2.1%; branch 1 at q = (1/7, 0, 1/5), ×2, 40 cm⁻¹, 3.4 km/s, 8.1 ps, 2.1%. The modes nearest Γ also stand for the longer waves that the mesh misses, so their shares, and those of the lowest frequencies, depend on the mesh. The four-phonon rates are sampled at random, so the lifetime and share of a mode that is scattered mostly that way can be far off.", "It would be 74% higher without four-phonon scattering, the same with one isotope of each element, and the same by relaxation times. Tunnelling between modes gives 50% of it, or 1.0 W/(m K), which is left out of the shares of the heat above. Our own correction for the longest sound waves, which phono3py's mesh samples poorly, gives 10% of the conductivity. In grains of 100 nm, whose walls scatter every phonon, it is 1.86 W/(m K), or 92% as much. That includes 1.0 W/(m K) of tunnelling, which was calculated again with the walls' scattering added to the modes' widths. Of the heat in those grains, tunnelling aside, half is carried below 50 cm⁻¹ and nine tenths below 176, and the lowest three branches carry 83%. Tunnelling isn't calculated again for the mean values without four-phonon scattering and with one isotope of each element, but is held at 1.0 W/(m K).", "By the fitted force constants, the lowest optical mode at Γ is 97 cm⁻¹, moving the atoms mostly along a, with 51% of its kinetic energy on Ni and 41% on O (21% on O3 and 13% on O1); and the lowest mode of the waves that double the cell, at q = (0, 1/2, 1/2), is 42 cm⁻¹, with 47% of its kinetic energy on O (17% on O2 and 16% on O3), 35% on Ni and 15% on C. A mode can be low because its atoms are heavy, so these shares needn't show which atom is held most loosely.", "At 300 K its phonons are strongly damped. Heat then also shifts their frequencies, which is left out, and can change the value by a third or more. The widths and the four-phonon share may be too high, and the conductivity too low, since the crystal has stiff bonds, with phonons up to 3248 cm⁻¹, and where such bonds swing, as in a molecular ion, this method can overstate four-phonon scattering. Hydrogen's zero-point motion is large, and its effect on the force constants is left out. In our test, r²SCAN gave LiH 1.5 times its measured conductivity, and NaH 3 times a pressed pellet's.", "A separate calculation of its harmonic spectrum, by frozen waves, found no imaginary mode at its own wavevectors.", "The remaining notes are on the crystal's structure and ground state.", "Its volume ends 10% smaller and its cell's b ends 10% shorter than in the measured structure from which it began. The calculation leaves out thermal and zero-point expansion."]}, "run_times": {"this_property": ["Drawing of randomly displaced supercells: 5 s on 4 vCPUs (Intel Xeon).", "r²SCAN+U+rVV10 single point, 74 runs (spin-polarised): from 11 s (102 atoms, 4 k-points) to 44 s (170 atoms, 6 k-points) on 16 vCPUs (AMD EPYC), summing to 28 min.", "PBEsol+U single point (34 atoms, 36 k-points, spin-polarised): 10 s on 16 vCPUs (AMD EPYC).", "PBEsol+U relaxation, 3 runs (34 atoms, spin-polarised): from 12 s (36 k-points, 2 steps) to 35 s (36 k-points, 15 steps) on 16 vCPUs (AMD EPYC), summing to 77 s.", "PBEsol+U single point with band energies, 2 runs (34 atoms, 144 k-points, spin-polarised): 26 s (bands at 14 k-points) and 39 s (bands at 113 k-points) on 16 vCPUs (AMD EPYC).", "PBEsol+U DFPT permittivity and Born charges with their ground state (34 atoms, 36 k-points, further k-points of its own for the field's response, spin-polarised): 54 s on 16 vCPUs (AMD EPYC).", "phono3py and FourPhonon, phonon Boltzmann transport with three-phonon scattering and randomly sampled four-phonon processes, after a fit of force constants to given forces (34 atoms, 175 three-phonon q-points): 13 min on 16 vCPUs (AMD EPYC).", "Together these used 12 vCPU-hours."]}}